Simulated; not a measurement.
{"formula": "Mg4Pd2Au3", "space_group": "C2/m", "property": "electric field gradients and quadrupole couplings", "method": {"name": "r²SCAN", "program": "our DFT code", "known_error": "These runs use's own PAW data, which differ from the ground state's."}, "notes": ["The gradients are for atoms at rest. Vzz is the tensor's principal value of largest size. A coupling is the size of eQVzz/h, for the isotope's tabulated quadrupole moment Q (Stone, IAEA, INDC(NDS)-0833, 2021). A site's number counts its element's sites in the structure's order.", "Spin–orbit coupling is left out, which can move the gradients at and beside Au. In our tests it moved some heavy elements' by next to nothing, and Bi's in Bi₂Se₃ by over half."], "caution": "Some of these results are doubtful; see the notes after them.", "structure": {"cell": {"a": 8.633, "b": 4.119, "c": 8.598, "beta": 101.67}, "sites": [["Mg", "4i", 0.0182, 0, 0.3328], ["Mg", "4i", 0.3368, 0, 0.1108], ["Pd", "4i", 0.3259, 0, 0.786], ["Au", "2a", 0, 0, 0], ["Au", "4i", 0.3378, 0, 0.4325]], "relaxed_in": "r²SCAN", "starting_structure": "a calculated one from the Alexandria database"}, "values": {"sites": {"Mg1": {"Vzz_1e21_V_per_m2": -0.56, "asymmetry": 0.88, "isotope": "25Mg", "quadrupole_coupling_size_MHz": 2.7, "highest_NQR_line_MHz": 0.728}, "Mg2": {"Vzz_1e21_V_per_m2": -0.74, "asymmetry": 0.37, "isotope": "25Mg", "quadrupole_coupling_size_MHz": 3.55, "highest_NQR_line_MHz": 1.04}, "Pd": {"Vzz_1e21_V_per_m2": 5.38, "asymmetry": 0.62, "isotope": "105Pd", "quadrupole_coupling_size_MHz": 85.9, "highest_NQR_line_MHz": 24.2}, "Au1": {"Vzz_1e21_V_per_m2": 16.2, "asymmetry": 0.37, "Vzz_axis": "at 48° to its shortest bond (to Mg)", "isotope": "197Au", "quadrupole_coupling_size_MHz": 214, "highest_NQR_line_MHz": 109}, "Au2": {"Vzz_1e21_V_per_m2": -8.16, "asymmetry": 0.49, "Vzz_axis": "at 28° to its shortest bond (to Mg)", "isotope": "197Au", "quadrupole_coupling_size_MHz": 108, "highest_NQR_line_MHz": 56.0}}}, "ground_state": {"method": "r²SCAN", "program": "our DFT code", "energy_above_hull_meV_per_atom": 26, "magnetic_order": "none"}, "notes_on_the_results": {"notes": ["By Löwdin's projections in our DFT code, Au1's d orbitals hold 9.80 electrons, and dxy + dx²−y² − (dxz + dyz)/2 − dz² is −0.01, with z along the axis of Vzz; Au2's d orbitals hold 9.80 electrons, and dxy + dx²−y² − (dxz + dyz)/2 − dz² is 0.00, with z along the axis of Vzz. These counts move charge from anions to cations, so they compare only between sites with like neighbours, and to about 0.03 electron. A positive imbalance makes Vzz more positive, but uneven p orbitals, which aren't counted, often outweigh it.", "The gradient at Pd is what is left of large parts that cancel. In our repeats of gradients over 0.3 × 10²¹ V/m² that passed our other checks, our DFT code's and VASP's sizes differed by over a quarter at 3 of 36 sites of Pd.", "The gradient at Au1 and Au2 is less sure than the known error says. Those of linear gold(I) were 11 to 38% too small, and those of square-planar gold(III) up to 1.9 mm/s off, most of all where the measured one is near zero.", "At Mg1, Mg2 and Pd, a coarser mesh of k-points may change the gradient by up to a quarter, or by 0.04 × 10²¹ V/m² where it is small.", "Where the asymmetry is near 1, Vzz's sign and axis say little."]}, "run_times": {"this_property": ["Our DFT code, r²SCAN single point with electric field gradients (9 atoms, 2,560 k-points): 43 s on 16 vCPUs (Intel Xeon).", "Our DFT code, r²SCAN single point with electric field gradients on a coarser k-mesh as a check (9 atoms, 1,296 k-points): 2.1 min on 4 vCPUs (Intel Xeon).", "Our DFT code, r²SCAN single point (9 atoms, 576 k-points): 22 s on 16 vCPUs (AMD EPYC).", "Together these used 26 vCPU-minutes."]}}